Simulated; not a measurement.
{"material": "amorphous Si₀.₇In₀.₃O₁.₈₅ on 4H-SiC", "family": "amorphous insulators on GaN and silicon carbide", "design": {"channel": "4H-SiC", "host": "Si", "guest": "In", "share": 0.3, "nitrogen": 0}, "what": "one periodic stack of amorphous Si₀.₇In₀.₃O₁.₈₅ and 4H-SiC(0001), with two interfaces", "formula": "In12C120H24O86Si148", "method": "Quenched from the melt with the learned potential PET-MAD, and partly relaxed in r²SCAN with the channel's inner planes held. The barriers use this stack's line-up, HSE06 edges for the channel, and dielectric-dependent PBE0 edges for the vibrating glass. The channel is two mirrored halves, whose backs are capped with hydrogen and face each other across a gap.", "check_against_measurements": {"summary": "Barriers for holes were compared with 18 photoemission values from three groups, mostly of simple oxides on GaN. A change of insulator within one group's values was 0.63 eV off, against 1.03 eV for predicting no change, but among the metal oxides alone it was hardly better than predicting no change. Barriers for electrons failed the same check (1.6 eV off, no better than no change), and oxynitrides, the interface's own dipole and the other properties are unchecked.", "properties": {"barrier for holes": {"bar": "missed, with an error in a change of 0.63 eV, where 0.5 was allowed and predicting no change gives 1.03", "least_change_taken_as_resolved": "0.65 eV"}}, "failed": {"barrier for electrons": "an error in a change of 1.63 eV, against a bar of 0.50 and 1.60 for predicting no change"}}, "known_limit": "Against 12 measured cases on GaN and SiC, ten of this method's conduction edges were within about 0.8 eV, as often high as low. MgO's was about 3 eV too low, and that of an oxide of Al and Ti 1.5 eV too high. So a change in the barrier for electrons between insulators was no better than predicting none.", "caveats": ["By our own rule, a cell is partly crystallised if its cations' strongest Bragg peak is over half a perfect crystal's. Glassy ones have 0.15 to 0.4 of it, and some lie between.", "The hybrid's gaps of these glasses can miss those of real films by about 2 eV either way. Silica's is 9.9 eV against a measured 8.9 (Afanas'ev and Stesmans, 2000), and MgO's barriers on GaN are 2.3 eV for holes and 0.1 for electrons, against a measured 1.2 and 2.8 (Supardan and colleagues, 2019)."], "against_photoemission": "This very pair wasn't compared. In the check's SiO₂ on 4H-SiC, the insulator's conduction edge over the channel's valence edge is 0.13 eV above one group's measured value, and the barrier for holes is 0.88 eV above one group's measured value. This design may miss by another amount.", "quench_ps": 13.8, "partly_crystallised": false, "strongest_bragg_peak_of_the_cations": 0.203, "barriers_ev": {"electrons": null, "holes": null}, "r2scan_gap_at_one_k_point_ev": 0.282, "largest_force_left_ev_angstrom": 0.083, "structure_from_learned_potential": {"lattice_angstrom": [[9.228, 5.328, 0.0], [-9.228, 5.328, 0.0], [0.0, 0.0, 47.458]], "sites_fractional": [["Si", 0.9998, 0.5039, 0.578], ["Si", 0.1732, 0.8409, 0.5782], ["Si", 0.0023, 0.0038, 0.5784], ["Si", 0.1637, 0.3362, 0.5773], ["Si", 0.3373, 0.6691, 0.5773], ["Si", 0.3338, 0.1731, 0.5775], ["Si", 0.5058, 0.5104, 0.5759], ["Si", 0.671, 0.8437, 0.5769], ["Si", 0.5035, 0.006, 0.5751], ["Si", 0.6702, 0.3399, 0.5779], ["Si", 0.8397, 0.6706, 0.5798], ["Si", 0.8356, 0.1727, 0.5759], ["C", 0.1707, 0.6717, 0.5653], ["C", 0.3361, 0.0066, 0.5641], ["C", 0.1663, 0.1701, 0.5644], ["C", 0.3344, 0.502, 0.564], ["C", 0.5012, 0.8359, 0.5633], ["C", 0.5021, 0.3401, 0.5645], ["C", 0.6738, 0.676, 0.5651], ["C", 0.8382, 0.0056, 0.5637], ["C", 0.6694, 0.1734, 0.563], ["C", 0.8353, 0.5051, 0.5642], ["C", 0.0043, 0.8378, 0.5653], ["C", 0.0008, 0.3384, 0.5637], ["Si", 0.1672, 0.6677, 0.5249], ["Si", 0.3333, 0.0009, 0.5244], ["Si", 0.1661, 0.167, 0.5246], ["Si", 0.3331, 0.4999, 0.5243], ["Si", 0.5, 0.8333, 0.524], ["Si", 0.5004, 0.3344, 0.5246], ["Si", 0.6685, 0.6685, 0.5247], ["Si", 0.8344, 0.0007, 0.5242], ["Si", 0.6674, 0.1683, 0.524], ["Si", 0.8336, 0.5009, 0.5248], ["Si", 0.0005, 0.8338, 0.5251], ["Si", 0.9998, 0.3341, 0.5243], ["C", 0.1667, 0.5, 0.5112], ["C", 0.3333, 0.8333, 0.5112], ["C", 0.1667, 1.0, 0.5112], ["C", 0.3333, 0.3333, 0.5112], ["C", 0.5, 0.6667, 0.5112], ["C", 0.5, 0.1667, 0.5112], ["C", 0.6667, 0.5, 0.5112], ["C", 0.8333, 0.8333, 0.5112], ["C", 0.6667, 1.0, 0.5112], ["C", 0.8333, 0.3333, 0.5112], ["C", 0.0, 0.6667, 0.5112], ["C", 0.0, 0.1667, 0.5112], ["Si", 0.1667, 0.5, 0.4713], ["Si", 0.3333, 0.8333, 0.4713], ["Si", 0.1667, 1.0, 0.4713], ["Si", 0.3333, 0.3333, 0.4713], ["Si", 0.5, 0.6667, 0.4713], ["Si", 0.5, 0.1667, 0.4713], ["Si", 0.6667, 0.5, 0.4713], ["Si", 0.8333, 0.8333, 0.4713], ["Si", 0.6667, 1.0, 0.4713], ["Si", 0.8333, 0.3333, 0.4713], ["Si", 0.0, 0.6667, 0.4713], ["Si", 0.0, 0.1667, 0.4713], ["C", 0.1667, 0.6667, 0.458], ["C", 0.3333, 0.0, 0.458], ["C", 0.1667, 0.1667, 0.458], ["C", 0.3333, 0.5, 0.458], ["C", 0.5, 0.8333, 0.458], ["C", 0.5, 0.3333, 0.458], ["C", 0.6667, 0.6667, 0.458], ["C", 0.8333, 0.0, 0.458], ["C", 0.6667, 0.1667, 0.458], ["C", 0.8333, 0.5, 0.458], ["C", 0.0, 0.8333, 0.458], ["C", 0.0, 0.3333, 0.458], ["Si", 0.1667, 0.6667, 0.4183], ["Si", 0.3333, 0.0, 0.4183], ["Si", 0.1667, 0.1667, 0.4183], ["Si", 0.3333, 0.5, 0.4183], ["Si", 0.5, 0.8333, 0.4183], ["Si", 0.5, 0.3333, 0.4183], ["Si", 0.6667, 0.6667, 0.4183], ["Si", 0.8333, 0.0, 0.4183], ["Si", 0.6667, 0.1667, 0.4183], ["Si", 0.8333, 0.5, 0.4183], ["Si", 0.0, 0.8333, 0.4183], ["Si", 0.0, 0.3333, 0.4183], ["C", 1.0, 0.5, 0.4051], ["C", 0.1667, 0.8333, 0.4051], ["C", 0.0, 0.0, 0.4051], ["C", 0.1667, 0.3333, 0.4051], ["C", 0.3333, 0.6667, 0.4051], ["C", 0.3333, 0.1667, 0.4051], ["C", 0.5, 0.5, 0.4051], ["C", 0.6667, 0.8333, 0.4051], ["C", 0.5, 1.0, 0.4051], ["C", 0.6667, 0.3333, 0.4051], ["C", 0.8333, 0.6667, 0.4051], ["C", 0.8333, 0.1667, 0.4051], ["Si", 1.0, 0.5, 0.3652], ["Si", 0.1667, 0.8333, 0.3652], ["Si", 0.0, 0.0, 0.3652], ["Si", 0.1667, 0.3333, 0.3652], ["Si", 0.3333, 0.6667, 0.3652], ["Si", 0.3333, 0.1667, 0.3652], ["Si", 0.5, 0.5, 0.3652], ["Si", 0.6667, 0.8333, 0.3652], ["Si", 0.5, 1.0, 0.3652], ["Si", 0.6667, 0.3333, 0.3652], ["Si", 0.8333, 0.6667, 0.3652], ["Si", 0.8333, 0.1667, 0.3652], ["C", 0.1667, 0.6667, 0.3519], ["C", 0.3333, 0.0, 0.3519], ["C", 0.1667, 0.1667, 0.3519], ["C", 0.3333, 0.5, 0.3519], ["C", 0.5, 0.8333, 0.3519], ["C", 0.5, 0.3333, 0.3519], ["C", 0.6667, 0.6667, 0.3519], ["C", 0.8333, 0.0, 0.3519], ["C", 0.6667, 0.1667, 0.3519], ["C", 0.8333, 0.5, 0.3519], ["C", 0.0, 0.8333, 0.3519], ["C", 0.0, 0.3333, 0.3519], ["H", 0.1667, 0.6667, 0.3294], ["H", 0.3333, 0.0, 0.3294], ["H", 0.1667, 0.1667, 0.3294], ["H", 0.3333, 0.5, 0.3294], ["H", 0.5, 0.8333, 0.3294], ["H", 0.5, 0.3333, 0.3294], ["H", 0.6667, 0.6667, 0.3294], ["H", 0.8333, 0.0, 0.3294], ["H", 0.6667, 0.1667, 0.3294], ["H", 0.8333, 0.5, 0.3294], ["H", 0.0, 0.8333, 0.3294], ["H", 0.0, 0.3333, 0.3294], ["Si", 0.0006, 0.5009, 0.9992], ["Si", 0.1659, 0.8338, 0.0017], ["Si", 0.0031, 0.0036, 0.9999], ["Si", 0.1579, 0.3276, 0.9986], ["Si", 0.3316, 0.669, 0.9999], ["Si", 0.335, 0.1702, 0.0014], ["Si", 0.5008, 0.5014, 0.0005], ["Si", 0.6649, 0.8361, 0.9989], ["Si", 0.495, 0.9974, 0.9991], ["Si", 0.6629, 0.3349, 0.0005], ["Si", 0.8366, 0.6705, 0.998], ["Si", 0.8306, 0.1714, 0.9977], ["C", 0.1652, 0.6665, 0.0141], ["C", 0.3329, 0.002, 0.0138], ["C", 0.1672, 0.1686, 0.0136], ["C", 0.3293, 0.4987, 0.0112], ["C", 0.4987, 0.8343, 0.0135], ["C", 0.4999, 0.336, 0.015], ["C", 0.6685, 0.6696, 0.0122], ["C", 0.834, 0.0038, 0.0118], ["C", 0.6621, 0.166, 0.012], ["C", 0.8325, 0.5017, 0.0122], ["C", 0.9995, 0.8355, 0.0129], ["C", 0.9975, 0.3334, 0.0131], ["Si", 0.1664, 0.6662, 0.0532], ["Si", 0.3337, 0.0004, 0.0533], ["Si", 0.1665, 0.1671, 0.0531], ["Si", 0.3321, 0.4995, 0.0523], ["Si", 0.4998, 0.8338, 0.0529], ["Si", 0.5003, 0.3339, 0.0537], ["Si", 0.6675, 0.6673, 0.0524], ["Si", 0.8334, 0.001, 0.0522], ["Si", 0.6658, 0.1662, 0.0524], ["Si", 0.8331, 0.5005, 0.0525], ["Si", 0.9994, 0.8335, 0.0529], ["Si", 0.9995, 0.3331, 0.0526], ["C", 0.1667, 0.5, 0.0662], ["C", 0.3333, 0.8333, 0.0662], ["C", 0.1667, 1.0, 0.0662], ["C", 0.3333, 0.3333, 0.0662], ["C", 0.5, 0.6667, 0.0662], ["C", 0.5, 0.1667, 0.0662], ["C", 0.6667, 0.5, 0.0662], ["C", 0.8333, 0.8333, 0.0662], ["C", 0.6667, 1.0, 0.0662], ["C", 0.8333, 0.3333, 0.0662], ["C", 0.0, 0.6667, 0.0662], ["C", 0.0, 0.1667, 0.0662], ["Si", 0.1667, 0.5, 0.1061], ["Si", 0.3333, 0.8333, 0.1061], ["Si", 0.1667, 1.0, 0.1061], ["Si", 0.3333, 0.3333, 0.1061], ["Si", 0.5, 0.6667, 0.1061], ["Si", 0.5, 0.1667, 0.1061], ["Si", 0.6667, 0.5, 0.1061], ["Si", 0.8333, 0.8333, 0.1061], ["Si", 0.6667, 1.0, 0.1061], ["Si", 0.8333, 0.3333, 0.1061], ["Si", 0.0, 0.6667, 0.1061], ["Si", 0.0, 0.1667, 0.1061], ["C", 0.1667, 0.6667, 0.1194], ["C", 0.3333, 0.0, 0.1194], ["C", 0.1667, 0.1667, 0.1194], ["C", 0.3333, 0.5, 0.1194], ["C", 0.5, 0.8333, 0.1194], ["C", 0.5, 0.3333, 0.1194], ["C", 0.6667, 0.6667, 0.1194], ["C", 0.8333, 0.0, 0.1194], ["C", 0.6667, 0.1667, 0.1194], ["C", 0.8333, 0.5, 0.1194], ["C", 0.0, 0.8333, 0.1194], ["C", 0.0, 0.3333, 0.1194], ["Si", 0.1667, 0.6667, 0.1592], ["Si", 0.3333, 0.0, 0.1592], ["Si", 0.1667, 0.1667, 0.1592], ["Si", 0.3333, 0.5, 0.1592], ["Si", 0.5, 0.8333, 0.1592], ["Si", 0.5, 0.3333, 0.1592], ["Si", 0.6667, 0.6667, 0.1592], ["Si", 0.8333, 0.0, 0.1592], ["Si", 0.6667, 0.1667, 0.1592], ["Si", 0.8333, 0.5, 0.1592], ["Si", 0.0, 0.8333, 0.1592], ["Si", 0.0, 0.3333, 0.1592], ["C", 1.0, 0.5, 0.1723], ["C", 0.1667, 0.8333, 0.1723], ["C", 0.0, 0.0, 0.1723], ["C", 0.1667, 0.3333, 0.1723], ["C", 0.3333, 0.6667, 0.1723], ["C", 0.3333, 0.1667, 0.1723], ["C", 0.5, 0.5, 0.1723], ["C", 0.6667, 0.8333, 0.1723], ["C", 0.5, 1.0, 0.1723], ["C", 0.6667, 0.3333, 0.1723], ["C", 0.8333, 0.6667, 0.1723], ["C", 0.8333, 0.1667, 0.1723], ["Si", 1.0, 0.5, 0.2122], ["Si", 0.1667, 0.8333, 0.2122], ["Si", 0.0, 0.0, 0.2122], ["Si", 0.1667, 0.3333, 0.2122], ["Si", 0.3333, 0.6667, 0.2122], ["Si", 0.3333, 0.1667, 0.2122], ["Si", 0.5, 0.5, 0.2122], ["Si", 0.6667, 0.8333, 0.2122], ["Si", 0.5, 1.0, 0.2122], ["Si", 0.6667, 0.3333, 0.2122], ["Si", 0.8333, 0.6667, 0.2122], ["Si", 0.8333, 0.1667, 0.2122], ["C", 0.1667, 0.6667, 0.2255], ["C", 0.3333, 0.0, 0.2255], ["C", 0.1667, 0.1667, 0.2255], ["C", 0.3333, 0.5, 0.2255], ["C", 0.5, 0.8333, 0.2255], ["C", 0.5, 0.3333, 0.2255], ["C", 0.6667, 0.6667, 0.2255], ["C", 0.8333, 0.0, 0.2255], ["C", 0.6667, 0.1667, 0.2255], ["C", 0.8333, 0.5, 0.2255], ["C", 0.0, 0.8333, 0.2255], ["C", 0.0, 0.3333, 0.2255], ["H", 0.1667, 0.6667, 0.2481], ["H", 0.3333, 0.0, 0.2481], ["H", 0.1667, 0.1667, 0.2481], ["H", 0.3333, 0.5, 0.2481], ["H", 0.5, 0.8333, 0.2481], ["H", 0.5, 0.3333, 0.2481], ["H", 0.6667, 0.6667, 0.2481], ["H", 0.8333, 0.0, 0.2481], ["H", 0.6667, 0.1667, 0.2481], ["H", 0.8333, 0.5, 0.2481], ["H", 0.0, 0.8333, 0.2481], ["H", 0.0, 0.3333, 0.2481], ["Si", 0.4345, 0.598, 0.6325], ["O", 0.0645, 0.8627, 0.921], ["Si", 0.4243, 0.2817, 0.8526], ["O", 0.2078, 0.0561, 0.7469], ["In", 0.9328, 0.5837, 0.6419], ["O", 0.3451, 0.1065, 0.8521], ["O", 0.3372, 0.4458, 0.6494], ["In", 0.4153, 0.9466, 0.7467], ["O", 0.3552, 0.1917, 0.967], ["O", 0.3743, 0.6136, 0.7044], ["O", 0.0011, 0.0039, 0.613], ["O", 0.9082, 0.6684, 0.7355], ["Si", 0.3159, 0.8264, 0.9536], ["Si", 0.7031, 0.321, 0.8797], ["Si", 0.7792, 0.092, 0.7417], ["Si", 0.5209, 0.9441, 0.8119], ["Si", 0.3341, 0.3577, 0.907], ["O", 0.5039, 0.9299, 0.8457], ["In", 0.6911, 0.2877, 0.7787], ["O", 0.5666, 0.8765, 0.8967], ["O", 0.1128, 0.9424, 0.6589], ["O", 0.2742, 0.4701, 0.8043], ["O", 0.8255, 0.1834, 0.9639], ["O", 0.8481, 0.6723, 0.6137], ["O", 0.6497, 0.8327, 0.9655], ["O", 0.6738, 0.791, 0.7023], ["O", 0.5238, 0.7167, 0.6561], ["O", 0.3364, 0.3322, 0.8732], ["O", 0.4802, 0.1652, 0.7589], ["O", 0.5777, 0.3845, 0.6709], ["O", 0.8576, 0.6848, 0.9638], ["O", 0.9868, 0.3271, 0.8984], ["Si", 0.5622, 0.3075, 0.7002], ["O", 0.3457, 0.5083, 0.9139], ["Si", 0.2965, 0.3315, 0.7998], ["O", 0.5568, 0.151, 0.6968], ["O", 0.1787, 0.2126, 0.9169], ["O", 0.2481, 0.8233, 0.7197], ["Si", 0.5214, 0.0223, 0.6748], ["O", 0.6415, 0.3347, 0.9655], ["In", 0.4907, 0.3326, 0.6333], ["O", 0.9997, 0.4994, 0.6117], ["O", 0.5151, 0.5314, 0.6116], ["In", 0.8717, 0.3588, 0.9369], ["O", 0.091, 0.4311, 0.6617], ["O", 0.1445, 0.1836, 0.8027], ["O", 0.86, 0.4195, 0.8634], ["O", 0.9917, 0.4943, 0.7148], ["O", 0.1648, 0.8487, 0.8738], ["O", 0.1465, 0.3369, 0.6111], ["Si", 0.1771, 0.9751, 0.8536], ["Si", 0.0239, 0.0229, 0.6467], ["O", 0.8168, 0.155, 0.6103], ["Si", 0.8698, 0.5374, 0.7115], ["O", 0.4645, 0.9719, 0.9643], ["O", 0.4132, 0.2736, 0.7164], ["O", 0.6658, 0.3449, 0.612], ["In", 0.3617, 0.6779, 0.892], ["Si", 0.6317, 0.9971, 0.8701], ["O", 0.5532, 0.8154, 0.803], ["O", 0.36, 0.8909, 0.7931], ["O", 0.462, 0.3353, 0.9206], ["O", 0.3764, 0.6257, 0.8515], ["Si", 0.1149, 0.7547, 0.9033], ["In", 0.1791, 0.5915, 0.693], ["O", 0.787, 0.0203, 0.8618], ["O", 0.1329, 0.6113, 0.8852], ["O", 0.63, 0.1066, 0.8022], ["Si", 0.6692, 0.0187, 0.6227], ["O", 0.3584, 0.3337, 0.7676], ["Si", 0.5136, 0.7432, 0.6899], ["O", 0.9549, 0.9392, 0.7152], ["In", 0.0913, 0.8681, 0.7118], ["In", 0.699, 0.8385, 0.776], ["O", 0.0232, 0.0168, 0.9653], ["Si", 0.9052, 0.7269, 0.9306], ["Si", 0.9057, 0.6623, 0.7704], ["O", 0.1301, 0.2954, 0.9642], ["O", 0.1811, 0.8332, 0.9676], ["Si", 0.2402, 0.5431, 0.8316], ["O", 0.7043, 0.4124, 0.7189], ["O", 0.8843, 0.6208, 0.682], ["O", 0.3266, 0.1752, 0.6117], ["O", 0.6448, 0.1489, 0.8779], ["O", 0.8154, 0.0752, 0.709], ["O", 0.5036, 0.4818, 0.9663], ["O", 0.1823, 0.6517, 0.82], ["Si", 0.0625, 0.1509, 0.9437], ["O", 0.6698, 0.8723, 0.6113], ["O", 0.3541, 0.6581, 0.612], ["Si", 0.0162, 0.4473, 0.8742], ["O", 0.0775, 0.7335, 0.7782], ["O", 0.8709, 0.7951, 0.7791], ["O", 0.8011, 0.2454, 0.7489], ["O", 0.3285, 0.6893, 0.9655], ["O", 0.523, 0.0075, 0.6091], ["O", 0.1894, 0.8548, 0.6127], ["Si", 0.2187, 0.8822, 0.6462], ["Si", 0.3623, 0.212, 0.748], ["O", 0.1147, 0.1895, 0.6564], ["O", 0.0073, 0.5048, 0.9654], ["O", 0.3814, 0.9968, 0.6565], ["O", 0.791, 0.5075, 0.7822], ["O", 0.6574, 0.0508, 0.6553], ["O", 0.0978, 0.4141, 0.8483], ["O", 0.9169, 0.0756, 0.9231], ["O", 0.6126, 0.9519, 0.7483], ["O", 0.4204, 0.339, 0.8208], ["O", 0.869, 0.04, 0.7631], ["In", 0.9875, 0.1354, 0.8809], ["O", 0.5913, 0.3519, 0.8616], ["Si", 0.8298, 0.9396, 0.6967], ["Si", 0.1888, 0.7887, 0.8052], ["Si", 0.4962, 0.3359, 0.9535], ["O", 0.9554, 0.6158, 0.9159], ["O", 0.4882, 0.8822, 0.693], ["O", 0.1466, 0.8963, 0.8214], ["Si", 0.1588, 0.3501, 0.6453], ["In", 0.7199, 0.881, 0.9263], ["O", 0.0678, 0.0327, 0.8582], ["In", 0.0463, 0.0193, 0.7764], ["O", 0.7174, 0.3561, 0.9124], ["O", 0.2787, 0.7982, 0.9198], ["O", 0.87, 0.9519, 0.6633], ["O", 0.1573, 0.7251, 0.6606], ["O", 0.7772, 0.7352, 0.9147]]}, "structure_after_r2scan": {"lattice_angstrom": [[9.228, 5.328, 0.0], [-9.228, 5.328, 0.0], [0.0, 0.0, 47.458]], "sites_fractional": [["Si", 0.9991, 0.5001, 0.5787], ["Si", 0.1718, 0.8341, 0.5785], ["Si", 0.0007, 0.9998, 0.578], ["Si", 0.1631, 0.3317, 0.577], ["Si", 0.3374, 0.664, 0.5779], ["Si", 0.3309, 0.1659, 0.5772], ["Si", 0.505, 0.5045, 0.5754], ["Si", 0.6695, 0.8397, 0.5769], ["Si", 0.5024, 0.0023, 0.5753], ["Si", 0.6705, 0.3377, 0.5779], ["Si", 0.837, 0.6683, 0.5795], ["Si", 0.835, 0.1691, 0.5762], ["C", 0.1702, 0.6665, 0.5658], ["C", 0.3344, 0.0009, 0.5643], ["C", 0.1653, 0.1663, 0.5644], ["C", 0.3338, 0.4979, 0.5641], ["C", 0.4997, 0.8324, 0.5637], ["C", 0.5011, 0.3344, 0.5647], ["C", 0.6715, 0.6724, 0.5648], ["C", 0.8368, 0.0022, 0.5638], ["C", 0.6688, 0.1709, 0.5635], ["C", 0.8349, 0.5025, 0.5644], ["C", 0.0039, 0.8344, 0.5656], ["C", 0.0, 0.3352, 0.564], ["Si", 0.1673, 0.6666, 0.5251], ["Si", 0.333, 0.9998, 0.5243], ["Si", 0.1659, 0.1662, 0.5245], ["Si", 0.333, 0.4995, 0.5242], ["Si", 0.4994, 0.8325, 0.5241], ["Si", 0.5002, 0.3333, 0.5244], ["Si", 0.6682, 0.6683, 0.5245], ["Si", 0.8342, 0.0002, 0.5242], ["Si", 0.6674, 0.1682, 0.5241], ["Si", 0.8336, 0.5004, 0.5248], ["Si", 0.0007, 0.8332, 0.5251], ["Si", 0.9995, 0.3336, 0.5243], ["C", 0.1667, 0.5, 0.5112], ["C", 0.3333, 0.8333, 0.5112], ["C", 0.1667, 1.0, 0.5112], ["C", 0.3333, 0.3333, 0.5112], ["C", 0.5, 0.6667, 0.5112], ["C", 0.5, 0.1667, 0.5112], ["C", 0.6667, 0.5, 0.5112], ["C", 0.8333, 0.8333, 0.5112], ["C", 0.6667, 1.0, 0.5112], ["C", 0.8333, 0.3333, 0.5112], ["C", 0.0, 0.6667, 0.5112], ["C", 0.0, 0.1667, 0.5112], ["Si", 0.1667, 0.5, 0.4713], ["Si", 0.3333, 0.8333, 0.4713], ["Si", 0.1667, 1.0, 0.4713], ["Si", 0.3333, 0.3333, 0.4713], ["Si", 0.5, 0.6667, 0.4713], ["Si", 0.5, 0.1667, 0.4713], ["Si", 0.6667, 0.5, 0.4713], ["Si", 0.8333, 0.8333, 0.4713], ["Si", 0.6667, 1.0, 0.4713], ["Si", 0.8333, 0.3333, 0.4713], ["Si", 0.0, 0.6667, 0.4713], ["Si", 0.0, 0.1667, 0.4713], ["C", 0.1667, 0.6667, 0.458], ["C", 0.3333, 0.0, 0.458], ["C", 0.1667, 0.1667, 0.458], ["C", 0.3333, 0.5, 0.458], ["C", 0.5, 0.8333, 0.458], ["C", 0.5, 0.3333, 0.458], ["C", 0.6667, 0.6667, 0.458], ["C", 0.8333, 0.0, 0.458], ["C", 0.6667, 0.1667, 0.458], ["C", 0.8333, 0.5, 0.458], ["C", 0.0, 0.8333, 0.458], ["C", 0.0, 0.3333, 0.458], ["Si", 0.1667, 0.6667, 0.4183], ["Si", 0.3333, 0.0, 0.4183], ["Si", 0.1667, 0.1667, 0.4183], ["Si", 0.3333, 0.5, 0.4183], ["Si", 0.5, 0.8333, 0.4183], ["Si", 0.5, 0.3333, 0.4183], ["Si", 0.6667, 0.6667, 0.4183], ["Si", 0.8333, 0.0, 0.4183], ["Si", 0.6667, 0.1667, 0.4183], ["Si", 0.8333, 0.5, 0.4183], ["Si", 0.0, 0.8333, 0.4183], ["Si", 0.0, 0.3333, 0.4183], ["C", 1.0, 0.5, 0.4051], ["C", 0.1667, 0.8333, 0.4051], ["C", 0.0, 0.0, 0.4051], ["C", 0.1667, 0.3333, 0.4051], ["C", 0.3333, 0.6667, 0.4051], ["C", 0.3333, 0.1667, 0.4051], ["C", 0.5, 0.5, 0.4051], ["C", 0.6667, 0.8333, 0.4051], ["C", 0.5, 1.0, 0.4051], ["C", 0.6667, 0.3333, 0.4051], ["C", 0.8333, 0.6667, 0.4051], ["C", 0.8333, 0.1667, 0.4051], ["Si", 1.0, 0.5, 0.3652], ["Si", 0.1667, 0.8333, 0.3652], ["Si", 0.0, 0.0, 0.3652], ["Si", 0.1667, 0.3333, 0.3652], ["Si", 0.3333, 0.6667, 0.3652], ["Si", 0.3333, 0.1667, 0.3652], ["Si", 0.5, 0.5, 0.3652], ["Si", 0.6667, 0.8333, 0.3652], ["Si", 0.5, 1.0, 0.3652], ["Si", 0.6667, 0.3333, 0.3652], ["Si", 0.8333, 0.6667, 0.3652], ["Si", 0.8333, 0.1667, 0.3652], ["C", 0.1667, 0.6667, 0.3519], ["C", 0.3333, 0.0, 0.3519], ["C", 0.1667, 0.1667, 0.3519], ["C", 0.3333, 0.5, 0.3519], ["C", 0.5, 0.8333, 0.3519], ["C", 0.5, 0.3333, 0.3519], ["C", 0.6667, 0.6667, 0.3519], ["C", 0.8333, 0.0, 0.3519], ["C", 0.6667, 0.1667, 0.3519], ["C", 0.8333, 0.5, 0.3519], ["C", 0.0, 0.8333, 0.3519], ["C", 0.0, 0.3333, 0.3519], ["H", 0.1667, 0.6667, 0.3294], ["H", 0.3333, 0.0, 0.3294], ["H", 0.1667, 0.1667, 0.3294], ["H", 0.3333, 0.5, 0.3294], ["H", 0.5, 0.8333, 0.3294], ["H", 0.5, 0.3333, 0.3294], ["H", 0.6667, 0.6667, 0.3294], ["H", 0.8333, 0.0, 0.3294], ["H", 0.6667, 0.1667, 0.3294], ["H", 0.8333, 0.5, 0.3294], ["H", 0.0, 0.8333, 0.3294], ["H", 0.0, 0.3333, 0.3294], ["Si", 0.9982, 0.4962, 0.9994], ["Si", 0.1641, 0.8295, 0.0018], ["Si", 0.0007, 0.9985, 0.0006], ["Si", 0.1558, 0.3227, 0.9987], ["Si", 0.3297, 0.6642, 0.0004], ["Si", 0.3329, 0.1657, 0.0018], ["Si", 0.4988, 0.4973, 0.0005], ["Si", 0.6628, 0.8312, 0.9993], ["Si", 0.4924, 0.9924, 0.999], ["Si", 0.6614, 0.3312, 0.0008], ["Si", 0.8339, 0.6654, 0.9988], ["Si", 0.8291, 0.166, 0.9982], ["C", 0.1633, 0.6625, 0.0141], ["C", 0.3311, 0.9982, 0.0138], ["C", 0.1656, 0.1646, 0.0137], ["C", 0.3277, 0.4945, 0.0111], ["C", 0.4972, 0.8305, 0.0135], ["C", 0.4983, 0.3324, 0.0149], ["C", 0.6663, 0.6653, 0.0123], ["C", 0.832, 0.9992, 0.012], ["C", 0.6604, 0.1621, 0.0118], ["C", 0.8307, 0.4976, 0.0125], ["C", 0.9977, 0.831, 0.0131], ["C", 0.9961, 0.3295, 0.0132], ["Si", 0.1659, 0.6654, 0.0532], ["Si", 0.3334, 0.9998, 0.0532], ["Si", 0.1664, 0.1666, 0.0532], ["Si", 0.3317, 0.4987, 0.0523], ["Si", 0.4995, 0.8332, 0.0529], ["Si", 0.5001, 0.3334, 0.0537], ["Si", 0.6669, 0.6664, 0.0525], ["Si", 0.8331, 0.0002, 0.0523], ["Si", 0.6652, 0.1653, 0.0524], ["Si", 0.8328, 0.4997, 0.0526], ["Si", 0.9993, 0.8328, 0.053], ["Si", 0.9994, 0.3325, 0.0526], ["C", 0.1667, 0.5, 0.0662], ["C", 0.3333, 0.8333, 0.0662], ["C", 0.1667, 1.0, 0.0662], ["C", 0.3333, 0.3333, 0.0662], ["C", 0.5, 0.6667, 0.0662], ["C", 0.5, 0.1667, 0.0662], ["C", 0.6667, 0.5, 0.0662], ["C", 0.8333, 0.8333, 0.0662], ["C", 0.6667, 1.0, 0.0662], ["C", 0.8333, 0.3333, 0.0662], ["C", 0.0, 0.6667, 0.0662], ["C", 0.0, 0.1667, 0.0662], ["Si", 0.1667, 0.5, 0.1061], ["Si", 0.3333, 0.8333, 0.1061], ["Si", 0.1667, 1.0, 0.1061], ["Si", 0.3333, 0.3333, 0.1061], ["Si", 0.5, 0.6667, 0.1061], ["Si", 0.5, 0.1667, 0.1061], ["Si", 0.6667, 0.5, 0.1061], ["Si", 0.8333, 0.8333, 0.1061], ["Si", 0.6667, 1.0, 0.1061], ["Si", 0.8333, 0.3333, 0.1061], ["Si", 0.0, 0.6667, 0.1061], ["Si", 0.0, 0.1667, 0.1061], ["C", 0.1667, 0.6667, 0.1194], ["C", 0.3333, 0.0, 0.1194], ["C", 0.1667, 0.1667, 0.1194], ["C", 0.3333, 0.5, 0.1194], ["C", 0.5, 0.8333, 0.1194], ["C", 0.5, 0.3333, 0.1194], ["C", 0.6667, 0.6667, 0.1194], ["C", 0.8333, 0.0, 0.1194], ["C", 0.6667, 0.1667, 0.1194], ["C", 0.8333, 0.5, 0.1194], ["C", 0.0, 0.8333, 0.1194], ["C", 0.0, 0.3333, 0.1194], ["Si", 0.1667, 0.6667, 0.1592], ["Si", 0.3333, 0.0, 0.1592], ["Si", 0.1667, 0.1667, 0.1592], ["Si", 0.3333, 0.5, 0.1592], ["Si", 0.5, 0.8333, 0.1592], ["Si", 0.5, 0.3333, 0.1592], ["Si", 0.6667, 0.6667, 0.1592], ["Si", 0.8333, 0.0, 0.1592], ["Si", 0.6667, 0.1667, 0.1592], ["Si", 0.8333, 0.5, 0.1592], ["Si", 0.0, 0.8333, 0.1592], ["Si", 0.0, 0.3333, 0.1592], ["C", 1.0, 0.5, 0.1723], ["C", 0.1667, 0.8333, 0.1723], ["C", 0.0, 0.0, 0.1723], ["C", 0.1667, 0.3333, 0.1723], ["C", 0.3333, 0.6667, 0.1723], ["C", 0.3333, 0.1667, 0.1723], ["C", 0.5, 0.5, 0.1723], ["C", 0.6667, 0.8333, 0.1723], ["C", 0.5, 1.0, 0.1723], ["C", 0.6667, 0.3333, 0.1723], ["C", 0.8333, 0.6667, 0.1723], ["C", 0.8333, 0.1667, 0.1723], ["Si", 1.0, 0.5, 0.2122], ["Si", 0.1667, 0.8333, 0.2122], ["Si", 0.0, 0.0, 0.2122], ["Si", 0.1667, 0.3333, 0.2122], ["Si", 0.3333, 0.6667, 0.2122], ["Si", 0.3333, 0.1667, 0.2122], ["Si", 0.5, 0.5, 0.2122], ["Si", 0.6667, 0.8333, 0.2122], ["Si", 0.5, 1.0, 0.2122], ["Si", 0.6667, 0.3333, 0.2122], ["Si", 0.8333, 0.6667, 0.2122], ["Si", 0.8333, 0.1667, 0.2122], ["C", 0.1667, 0.6667, 0.2255], ["C", 0.3333, 0.0, 0.2255], ["C", 0.1667, 0.1667, 0.2255], ["C", 0.3333, 0.5, 0.2255], ["C", 0.5, 0.8333, 0.2255], ["C", 0.5, 0.3333, 0.2255], ["C", 0.6667, 0.6667, 0.2255], ["C", 0.8333, 0.0, 0.2255], ["C", 0.6667, 0.1667, 0.2255], ["C", 0.8333, 0.5, 0.2255], ["C", 0.0, 0.8333, 0.2255], ["C", 0.0, 0.3333, 0.2255], ["H", 0.1667, 0.6667, 0.2481], ["H", 0.3333, 0.0, 0.2481], ["H", 0.1667, 0.1667, 0.2481], ["H", 0.3333, 0.5, 0.2481], ["H", 0.5, 0.8333, 0.2481], ["H", 0.5, 0.3333, 0.2481], ["H", 0.6667, 0.6667, 0.2481], ["H", 0.8333, 0.0, 0.2481], ["H", 0.6667, 0.1667, 0.2481], ["H", 0.8333, 0.5, 0.2481], ["H", 0.0, 0.8333, 0.2481], ["H", 0.0, 0.3333, 0.2481], ["Si", 0.4354, 0.58, 0.632], ["O", 0.0517, 0.8389, 0.9212], ["Si", 0.4059, 0.2464, 0.8527], ["O", 0.2169, 0.0296, 0.7449], ["In", 0.8589, 0.5216, 0.6383], ["O", 0.3299, 0.0717, 0.8531], ["O", 0.3403, 0.4215, 0.6484], ["In", 0.3952, 0.9214, 0.7476], ["O", 0.3538, 0.1857, 0.9673], ["O", 0.3788, 0.5843, 0.7049], ["O", 0.9947, 0.9961, 0.6127], ["O", 0.9018, 0.6287, 0.7336], ["Si", 0.3111, 0.816, 0.9535], ["Si", 0.6879, 0.2914, 0.8791], ["Si", 0.7623, 0.0577, 0.7408], ["Si", 0.5072, 0.9102, 0.8116], ["Si", 0.3239, 0.3363, 0.9068], ["O", 0.4925, 0.896, 0.8453], ["In", 0.6873, 0.2558, 0.7793], ["O", 0.5523, 0.8499, 0.8966], ["O", 0.1148, 0.9386, 0.6574], ["O", 0.247, 0.4212, 0.8044], ["O", 0.8248, 0.1731, 0.9641], ["O", 0.8395, 0.6689, 0.6136], ["O", 0.6458, 0.8248, 0.9659], ["O", 0.6737, 0.7651, 0.7034], ["O", 0.5334, 0.6857, 0.6564], ["O", 0.3222, 0.3016, 0.8732], ["O", 0.4804, 0.1451, 0.7588], ["O", 0.5841, 0.3388, 0.6694], ["O", 0.85, 0.6736, 0.9644], ["O", 0.9712, 0.2996, 0.8984], ["Si", 0.5583, 0.2707, 0.7003], ["O", 0.3334, 0.4869, 0.9126], ["Si", 0.2726, 0.2857, 0.7984], ["O", 0.5402, 0.1076, 0.6996], ["O", 0.1687, 0.1946, 0.9175], ["O", 0.2325, 0.7807, 0.7218], ["Si", 0.5126, 0.9932, 0.6745], ["O", 0.6407, 0.3311, 0.9655], ["In", 0.4764, 0.3135, 0.634], ["O", 0.9941, 0.4953, 0.6125], ["O", 0.5164, 0.5181, 0.611], ["In", 0.8604, 0.3469, 0.938], ["O", 0.1105, 0.4346, 0.6613], ["O", 0.1243, 0.1331, 0.7972], ["O", 0.845, 0.3931, 0.8631], ["O", 0.9904, 0.4596, 0.7132], ["O", 0.1487, 0.8181, 0.8746], ["O", 0.1465, 0.3286, 0.6109], ["Si", 0.1606, 0.9424, 0.854], ["Si", 0.0179, 0.01, 0.6461], ["O", 0.8156, 0.1522, 0.6109], ["Si", 0.8645, 0.4962, 0.7105], ["O", 0.4593, 0.963, 0.964], ["O", 0.4165, 0.2565, 0.7158], ["O", 0.669, 0.3498, 0.613], ["In", 0.3472, 0.6548, 0.8908], ["Si", 0.6199, 0.9682, 0.8699], ["O", 0.5339, 0.7786, 0.8017], ["O", 0.3467, 0.8638, 0.7935], ["O", 0.4559, 0.3229, 0.9207], ["O", 0.3569, 0.5924, 0.8504], ["Si", 0.1008, 0.7284, 0.9043], ["In", 0.1881, 0.5799, 0.6948], ["O", 0.7759, 0.9909, 0.8628], ["O", 0.1165, 0.5823, 0.8858], ["O", 0.6215, 0.0709, 0.8018], ["Si", 0.6685, 0.0136, 0.6227], ["O", 0.3496, 0.3061, 0.7669], ["Si", 0.5148, 0.7137, 0.6897], ["O", 0.9584, 0.9033, 0.715], ["In", 0.0708, 0.8039, 0.7027], ["In", 0.6813, 0.8027, 0.7751], ["O", 0.0193, 0.0069, 0.966], ["Si", 0.8923, 0.7061, 0.9312], ["Si", 0.8955, 0.6302, 0.7685], ["O", 0.1251, 0.285, 0.9643], ["O", 0.1782, 0.8256, 0.9676], ["Si", 0.2209, 0.5057, 0.8306], ["O", 0.7014, 0.3726, 0.7184], ["O", 0.8728, 0.5807, 0.6808], ["O", 0.3198, 0.1589, 0.6115], ["O", 0.6298, 0.1197, 0.8763], ["O", 0.8155, 0.0458, 0.7092], ["O", 0.5007, 0.4751, 0.9662], ["O", 0.1674, 0.6153, 0.8174], ["Si", 0.0529, 0.1384, 0.9444], ["O", 0.6683, 0.8675, 0.6116], ["O", 0.3572, 0.6474, 0.6129], ["Si", 0.0003, 0.4191, 0.8743], ["O", 0.0662, 0.7109, 0.7777], ["O", 0.8517, 0.7578, 0.7751], ["O", 0.7933, 0.2137, 0.7487], ["O", 0.3246, 0.6808, 0.9659], ["O", 0.5238, 0.0063, 0.6095], ["O", 0.1891, 0.8366, 0.6131], ["Si", 0.2142, 0.8689, 0.6461], ["Si", 0.3619, 0.1897, 0.7473], ["O", 0.0998, 0.1758, 0.6566], ["O", 0.0011, 0.4952, 0.9656], ["O", 0.3794, 0.983, 0.6561], ["O", 0.7871, 0.4756, 0.7814], ["O", 0.6558, 0.0381, 0.6558], ["O", 0.0785, 0.384, 0.848], ["O", 0.9077, 0.0539, 0.9236], ["O", 0.5934, 0.9213, 0.7462], ["O", 0.3923, 0.2924, 0.8204], ["O", 0.8479, 0.0017, 0.7622], ["In", 0.9774, 0.1107, 0.8815], ["O", 0.5745, 0.32, 0.8609], ["Si", 0.8314, 0.9111, 0.6974], ["Si", 0.1742, 0.7574, 0.8051], ["Si", 0.493, 0.329, 0.9536], ["O", 0.9399, 0.5908, 0.917], ["O", 0.4758, 0.8441, 0.6894], ["O", 0.1314, 0.858, 0.8229], ["Si", 0.1595, 0.3384, 0.6449], ["In", 0.7093, 0.8595, 0.9265], ["O", 0.0558, 0.0057, 0.8585], ["In", 0.0313, 0.9816, 0.7671], ["O", 0.7016, 0.3233, 0.9119], ["O", 0.2662, 0.7758, 0.92], ["O", 0.8677, 0.926, 0.6639], ["O", 0.1536, 0.7298, 0.6668], ["O", 0.763, 0.711, 0.915]]}, "definitions": "The barrier for holes is the channel's valence edge less the insulator's, and that for electrons is the insulator's conduction edge less the channel's. By our own rule, the glass's valence edge passes over one filled level for every 20 anions, which in oxides usually puts it 0.2 to 0.7 eV under the highest, and with nitrogen can put it further. Its conduction edge passes over up to as many empty levels that are spread over fewer than ten atoms.", "notes_on_the_results": {"why_null": "Most of this design's stacks have no gap, so charge can cross their interfaces and pin the line-up. The mean barriers are left null, as are those of each stack with no gap."}, "run_times": ["r²SCAN and HSE06 on the channel's crystal (8 atoms): 8 s on 16 vCPUs (Intel Xeon).", "melt, quench and vibrations of the glass with PET-MAD, 6 runs (114 atoms): 982 to 2,433 s each on 4 vCPUs (AMD EPYC, Intel Xeon).", "r²SCAN relaxation of the glass in the DFT code, 6 runs (114 atoms): 169 to 871 s each on 16 vCPUs (AMD EPYC).", "levels of the glass in the DFT code, once with HSE06 and twice with dielectric-dependent PBE0, 6 runs (114 atoms): 224 to 429 s each on 16 vCPUs (AMD EPYC, Intel Xeon).", "melt and quench of the insulator on the channel with PET-MAD, 10 runs (294 atoms): 911 to 2,021 s each on 16 vCPUs (AMD EPYC, Intel Xeon).", "r²SCAN relaxation of the stack in the DFT code, 10 runs (390 atoms): 237 to 1,287 s each on 16 vCPUs (AMD EPYC, Intel Xeon)."]}